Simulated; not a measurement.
{"step": "SiH3N(CH3)2* → N(CH3)2* + SiH3*", "face": "HfSi(210)", "about": "Part of a network of reactions for the thermal atomic layer deposition of HfSi on itself. The slab was cut from the crystal at rev-vdW-DF2's lattice (a = 6.878, b = 3.778, c = 5.234 Å), and is 6.0 Å thick, with its lowest 42% of atoms held and Si outermost. In rev-vdW-DF2 it had the lowest surface energy of 39 endings of 9 low-index faces that aren't polar, each in its smallest cell, at chemical potentials midway between those of the film's equilibria with its two neighbouring solids. In rev-vdW-DF2's tests of this slab with Cl, CO and an adatom, a finer k-mesh than the energies' moved an energy of adsorption by up to 0.004 eV (0.2%), a wider cell (where the site was the same) by 0.009 eV (0.5%), and more held layers by 0.07 eV (4.1%), where the percentages are of those energies' mean size.", "method": "Plane-wave PAW DFT in our DFT code. rev-vdW-DF2 made the structures and vibrations, from starts that learned potentials proposed, and r²SCAN+rVV10, optB88-vdW and RPBE are single points on those structures. optB88-vdW is close kin to rev-vdW-DF2, so their agreement shows little, and RPBE has no dispersion, so it binds large fragments too weakly. A star marks what is adsorbed. Each fragment is alone in its cell on a clean face, where a film that grows is crowded and rough. Energies are electronic, with no zero-point energy unless they say so. The slab is Hf24Si24, with its lowest 20 atoms held, in a cell of 1.07 nm² by 22.5 Å, with a dipole correction. Its k-mesh is 2×2 shifted for structures and 3×3 for energies, which are extrapolated from a Gaussian smearing of 0.2 eV. Each energy had a search for lower electronic states. rev-vdW-DF2's also tested for a magnet, and the other methods have spin only where it found one. Wavenumbers are with the slab held still, so by the reduced mass the stretch of a bond to one of its atoms is too low, by up to about half where that atom is much the lighter. Reactants and products are each at their lowest found, and apart, from runs that aren't among those timed here. For a metal complex that any cycle doses, a whole silane, H2, O2, O3 and N2O, that is only among the forms in which it lands from the gas. Free molecules and solids were relaxed in rev-vdW-DF2 too, in cells and meshes of their own, and each method has one cutoff for them and the slab. Atoms count as bonded within 1.22 times the sum of their covalent radii plus 0.1 Å, and hollows of different stacking aren't told apart.", "search": "The learned potential PET-MAD began 18 scans and 40 guesses with the bonds half made, and refined the lowest, which it also tried at 24 other places. Another learned potential climbed from 32 copies of the lowest tops. DFT tried 4 of the lowest paths, and a lower one may exist. Moves between sites and conformers are taken to be faster than the step. One calculator jumped between all these structures, which is the likely cause of any warning on its trajectory's energy.", "known_errors": ["Against 15 barriers of small molecules on Ru, Rh, Ir and NiAl, derived from measurements (three are those of functionals that match molecular beams, one of them RPBE), the mean absolute error was 0.41 eV (46% of the mean size) in rev-vdW-DF2, 0.50 (55%) in r²SCAN+rVV10, 0.35 (39%) in optB88-vdW and 0.16 (18%) in RPBE. On average rev-vdW-DF2 put the 7 from the gas 0.56 eV (77%) too low, the 5 splittings on the surface 0.29 eV (31%) too low and the 3 recombinations 0.28 eV (22%) too high. In rev-vdW-DF2, 29 differences between them of over 0.2 eV (0.87 on average) were 58% off, and 86% had the right sign. So rev-vdW-DF2 missed our pass mark (0.2 eV and 25%, with differences under 50% off and 85% right in sign). RPBE met it. Trends between faces are barely tested. No measured case had a halogen, a precursor or a large ligand, or was on Mo or a silicide.", "A random 162 steps were searched again on PET-MAD alone, about three times as hard and from another seed. In rev-vdW-DF2 its top was over 0.1 eV lower (about 14% of a typical barrier) in 24, and that much higher in 11. Only 10 of the lower ones were converged saddles that lead to the products, and those were at most 0.5 eV lower.", "As a test of the program alone, VASP made r²SCAN+rVV10 single points on the same structures for 1099 steps of smaller fragments without spin. Its barriers differed from our DFT code's by a mean 0.004 eV (0.6% of their mean size), and by at most 0.03."], "outcome": "The top is a saddle that was converged on DFT's forces, with a negative curvature along its mode. DFT relaxations from its two sides gave the structures before and after it. Those could stop at 0.05 eV/Å, so either may be a shelf and no true minimum.", "top_above_the_reactants_eV": {"r²SCAN+rVV10": 0.63, "optB88-vdW": 0.63, "RPBE": 0.65}, "top_above_the_free_molecule_eV": {"r²SCAN+rVV10": -1.27, "optB88-vdW": -1.13, "RPBE": 0.04, "signs": "differ, but only by RPBE's"}, "reaction_energy_eV": {"rev-vdW-DF2": 0.16, "r²SCAN+rVV10": 0.2, "optB88-vdW": 0.16, "RPBE": -0.01, "range": "0.21 eV, 158% of their mean size (0.04 eV without RPBE)", "signs": "too near zero to tell"}, "rates": {"about": "By transition-state theory, at kT/h over the highest in free energy of the top and the two sides, with no tunnelling, diffusion or count of equivalent paths. Where two fragments meet, a constant is per site, and is to be multiplied by both coverages. The adsorbate's atoms vibrate harmonically on a rigid slab, with imaginary modes and those under 50 cm⁻¹ raised to that, which understates the entropy of what is loosely bound.", "°C": [200, 300, 400], "forward": {"rev-vdW-DF2_zero_point_change_to_the_top_eV": -0.06, "rev-vdW-DF2_prefactor_over_the_top_at_300_°C_per_s": "6.3e+12", "log10_rate_constant_per_s": {"rev-vdW-DF2": [7.3, 8.3, 9.0], "r²SCAN+rVV10": [6.7, 7.8, 8.6], "optB88-vdW": [6.7, 7.8, 8.5], "RPBE": [6.5, 7.6, 8.4], "range": [0.8, 0.7, 0.6], "range_without_RPBE": [0.6, 0.5, 0.5]}}, "backward": {"rev-vdW-DF2_zero_point_change_to_the_top_eV": 0.03, "rev-vdW-DF2_prefactor_over_the_top_at_300_°C_per_s": "4.3e+11", "log10_rate_constant_per_s": {"rev-vdW-DF2": [7.0, 7.7, 8.3], "r²SCAN+rVV10": [6.8, 7.6, 8.2], "optB88-vdW": [6.3, 7.2, 7.9], "RPBE": [4.3, 5.6, 6.5], "range": [2.7, 2.1, 1.8], "range_without_RPBE": [0.7, 0.5, 0.4]}}, "from_the_gas": {"about": "Of an ideal gas that is trapped at every collision, and then either leaves or takes this step, on 15 sites a nm².", "collisions_per_site_and_s_at_10_Pa": [9300.0, 8500.0, 7800.0], "log10_chance_per_collision": {"rev-vdW-DF2": [0.0, 0.0, 0.0], "r²SCAN+rVV10": [0.0, 0.0, 0.0], "optB88-vdW": [0.0, 0.0, 0.0], "RPBE": [-6.4, -6.2, -6.1], "range": [6.4, 6.2, 6.1], "range_without_RPBE": [0.0, 0.0, 0.0]}}}, "in_rev-vdW-DF2": {"apart": {"SiH3N(CH3)2*": "N to 1 Hf; Si to 2 Hf; H to 1 Hf", "N(CH3)2*": "N to 1 Hf", "SiH3*": "Si to 2 Hf and 1 Si; H to 1 Hf (×2)"}, "along_the_path": {"before": {"eV_against_the_top_on_the_structures_mesh": -0.53, "parting_N5–Si10_Å": 1.88, "bonded": "N to 1 Hf; Si to 2 Hf; H to 1 Hf (×2)"}, "top": {"eV_against_the_top_on_the_structures_mesh": 0.0, "parting_N5–Si10_Å": 2.4, "bonded": "N to 1 Hf; Si to 3 Hf and 1 Si; H to 1 Hf (×2)"}, "after": {"eV_against_the_top_on_the_structures_mesh": -0.15, "parting_N5–Si10_Å": 3.31, "bonded": "N to 1 Hf; Si to 2 Hf and 1 Si; H to 1 Hf (×2)"}}, "at_the_top": {"bonds_to_the_slab_Å": {"N5–Hf(s)": [2.16], "Si10–Si(s)": [2.45], "Si10–Hf(s)": [2.79, 2.88, 3.25], "H12–Hf(s)": [1.95], "H13–Hf(s)": [2.14]}, "own_bonds_Å": {"C1–N5": 1.47, "N5–C6": 1.47, "Si10–H11": 1.49, "Si10–H12": 1.67, "Si10–H13": 1.58}, "bader_charge_e": -0.84, "bader_charges_e": {"C1": 0.3, "N5": -1.17, "C6": 0.31, "Si10": 1.63}, "work_function_eV": {"clean": 4.4, "with_it": 4.07}, "d_band_centre_of_the_bonded_atoms_when_clean_eV": 1.4, "largest_move_of_a_slab_atom_Å": 0.27, "wavenumbers_cm-1": "161i 66 109 133 185 213 225 247 270 296 369 434 514 563 669 880 910 1012 1056 1062 1092 1105 1171 1196 1376 1398 1407 1425 1427 1445 1548 1660 2122 2864 2873 2923 2935 2973 3006", "structure_Å": "C1 0.00 0.00 2.90; H2 -0.60 0.80 3.37; H3 0.32 -0.68 3.71; H4 0.89 0.46 2.44; N5 -0.80 -0.72 1.90; C6 -1.90 -1.38 2.61; H7 -1.52 -1.94 3.49; H8 -2.43 -2.10 1.96; H9 -2.64 -0.64 2.97; Si10 0.64 -2.56 1.31; H11 0.21 -2.81 2.72; H12 1.42 -4.03 1.43; H13 1.87 -1.57 1.32; Hf(s) -0.94 -0.14 -0.17; Si(s) -0.44 -2.68 -0.88; Hf(s) 2.07 -1.46 -0.81; Hf(s) 1.44 -4.74 -0.39"}}, "run_times": ["a search for a fragment's poses with the learned potential PET-MAD (61 atoms): 796 s on 16 vCPUs (Intel Xeon).", "a search for a step's saddles with the learned potential PET-MAD (61 atoms): 648 s on 16 vCPUs (AMD EPYC).", "rev-vdW-DF2 search for a saddle and its ends in our DFT code, with the learned potential PET-MAD choosing the steps, 2 runs (61 atoms): 876 to 892 s each on 16 vCPUs (AMD EPYC, Intel Xeon).", "rev-vdW-DF2 relaxation of a slab in our DFT code (48 atoms): 69 s on 16 vCPUs (Intel Xeon).", "rev-vdW-DF2 single point on a slab in our DFT code, with a search for lower electronic states, 3 runs (48 to 61 atoms): 25 to 251 s each on 16 vCPUs (AMD EPYC, Intel Xeon).", "r²SCAN+rVV10 single point on a slab in our DFT code, with a search for lower electronic states, 2 runs (48 to 61 atoms): 90 to 151 s each on 16 vCPUs (AMD EPYC).", "optB88-vdW single point on a slab in our DFT code, with a search for lower electronic states, 2 runs (48 to 61 atoms): 50 to 55 s each on 16 vCPUs (AMD EPYC).", "RPBE single point on a slab in our DFT code, with a search for lower electronic states, 2 runs (48 to 61 atoms): 24 to 89 s each on 16 vCPUs (AMD EPYC, Intel Xeon).", "searches for saddles and their ends with a learned potential, and not DFT (61 atoms): 25 s on one shared H100.", "rev-vdW-DF2 force constants of an adsorbate by finite differences in our DFT code, 3 runs (61 atoms): 299 to 775 s each on 16 vCPUs (AMD EPYC)."]}